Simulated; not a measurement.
{"formula": "Gd3(BO3)S3", "space_group": "P-1", "property": "surface energy and band edges", "of": {"face": "(0 1 1)", "termination": "S, with O at 0.76 Å beneath it as cut"}, "method": {"name": "r²SCAN on a slab, with HSE06 for the band edges that are marked so", "program": "dft", "known_error": "Magnets with a gap are untested, and on ten faces of other crystals ionisation energies were on average 0.8 eV too low in r²SCAN and 0.4 eV off in HSE06, and up to 1.7 and 1.1 too low."}, "notes": ["The slab was started in the crystal's magnetic order, and no other was tried at the face.", "The moments are sizes, for each element's outermost atoms, however deep those lie. Each is within a sphere whose radius is about 0.4 of its atom's shortest bond, so a change in that bond at the face changes the value by that alone.", "The cut breaks 11.0 Gd–S (2.76 to 3.09 Å) and 3.7 Gd–O (2.41 Å) bonds per nm², for the two new faces together.", "The slab's atoms weren't shaken in DFT, so any distortion that orders the orbitals at the face may have been missed. In our tests with a U on six faces whose ions have a choice of orbitals, shaking lowered two surface energies, by 12 and 23%.", "The slab is bare and stoichiometric. A learned potential (PET-OMat, with Tb for Gd) chose its cut and starting positions, from which r²SCAN relaxed it, with its middle held. A reconstruction may have been missed.", "The remaining notes are on the crystal's structure and ground state.", "The gap in r²SCAN is typically 20 to 30% too narrow, by our tests.", "r²SCAN can choose the wrong magnetic order, or give one to a crystal that really has none."], "caution": "The crystal's structure or ground state is in some doubt; see the notes after the results.", "values": {"surface_energy_J_per_m2": 0.75, "ionisation_energy_eV": 5.74, "electron_affinity_eV": 3.9, "ionisation_energy_hse06_eV": 6.09, "electron_affinity_hse06_eV": 3.68, "gap_at_face_eV": 1.84, "tensile_surface_stress_averaged_over_directions_N_per_m": 1.3, "outer_atoms_move_out_from_slab_middle_A": {"S": -0.07}, "moment_within_spheres_of_topmost_atoms_μB": {"Gd": 6.96}, "their_moment_within_spheres_in_the_crystal_μB": {"Gd": 6.9}}, "structure": {"cell": {"a": 3.983, "b": 7.609, "c": 11.186, "alpha": 91.25, "beta": 91.24, "gamma": 90.49}, "sites": [["Gd", "2i", 0.2262, 0.2379, 0.006], ["Gd", "2i", 0.2294, 0.6298, 0.6771], ["Gd", "2i", 0.2639, 0.1397, 0.6477], ["B", "2i", 0.3912, 0.5602, 0.1478], ["O", "2i", 0.2654, 0.6297, 0.0442], ["O", "2i", 0.2776, 0.4014, 0.1882], ["O", "2i", 0.3216, 0.3638, 0.802], ["S", "2i", 0.2367, 0.6264, 0.4176], ["S", "2i", 0.252, 0.9413, 0.8602], ["S", "2i", 0.2533, 0.1158, 0.395]], "relaxed_in": "r²SCAN", "starting_structure": "a measured one from the Crystallography Open Database", "slab": {"atoms": 60, "thickness_A": 18.7, "surface_cell": {"a": 3.98, "b": 13.67, "gamma": 89.3}}}, "ground_state": {"method": "r²SCAN", "program": "dft", "energy_above_hull_meV_per_atom": 0, "magnetic_order": "antiferromagnetic", "kind_of_order_is_decided_in_this_method": false}, "notes_on_the_results": {"notes": ["The remaining notes are on the crystal's structure and ground state.", "The magnetic order is undecided, since the lowest states are too close to rank with confidence.", "The gap depends on the order: in r²SCAN and on the same k-points, another state, with a net moment of 7.0 μB per formula unit, has a gap that is 0.21 eV narrower."]}, "run_times": {"this_property": ["The learned potential PET-OMat, first guess at the structure, which DFT may not use (20 atoms): 8 s on 4 vCPUs (AMD EPYC).", "The learned potential PET-OMat, screening and relaxations of candidate slabs, 4 runs: from 2.0 min (at most 96 atoms, 1 face) to 7.9 min (at most 96 atoms, 13 faces) on 16 vCPUs (AMD EPYC), summing to 19 min.", "r²SCAN relaxation in a fixed cell, 5 runs (spin-polarised, cell with vacuum): from 51 s (20 atoms, 15 k-points, 5 steps) to 4.7 min (60 atoms, 10 k-points, 8 steps) on 16 vCPUs (Intel Xeon), summing to 13 min.", "r²SCAN single point, 9 runs (spin-polarised): from 26 s (20 atoms, 54 k-points) to 2.2 min (60 atoms, 12 k-points, cell with vacuum) on 16 vCPUs (Intel Xeon), summing to 9.4 min.", "r²SCAN single point (20 atoms, 8 k-points, spin-polarised, cell with vacuum): 79 s on 4 vCPUs (Intel Xeon).", "r²SCAN single point with band energies, 3 runs (spin-polarised): from 15 s (20 atoms, 24 k-points, bands at 1 k-point) to 5.2 min (60 atoms, 12 k-points, bands at 26 k-points, cell with vacuum) on 16 vCPUs (Intel Xeon), summing to 8.2 min.", "HSE06 single point with band energies (20 atoms, 24 k-points, bands at 2 k-points, spin-polarised): 2.6 min on 16 vCPUs (Intel Xeon).", "HSE06 single point, 2 runs (spin-polarised, cell with vacuum): 1.8 min (20 atoms, 8 k-points) and 3.5 min (40 atoms, 4 k-points) on 16 vCPUs (Intel Xeon).", "Together these used 15 vCPU-hours.", "These runs were for 3 cuts of its faces together."]}}